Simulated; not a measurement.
{"series": "Guests in place of Cu at the metastable form of the Σ5 (310)[001] symmetric tilt boundary of CuAl2 (θ phase)", "what_changes": "the guest", "about": "These values are gathered from the members' own records, and the series may have further members that aren't given here. A pair of members is compared in the methods that have both. The methods disagree on it if two put it in opposite orders, each by more than any stated margin, and it's otherwise too close to tell if one is within that margin. Signs are counted likewise. A percentage is null where the mean size is within the margin. Agreement between methods doesn't show that they're right.", "quantities": [{"quantity": "segregation energy, in eV: the guest's lowest form at the boundary less its lowest in the bulk, so negative where it's bound", "methods_and_checks": [{"for": ["Al in place of Cu", "Si in place of Cu", "P in place of Cu", "S in place of Cu", "Cl in place of Cu"], "about": "r²SCAN relaxations, from a learned potential's search, with the other methods as single points on those structures, scaled to their own lattices. They're at 0 K, with one guest in a small periodic cell. A guest is kept to its named sort of site, in the bulk too, though it may prefer another. In our tests on 6 cases in conducting compounds, twice the area moved the lowest segregation energy by 0.03 eV on average (3% of the mean size, and at most 0.05 eV), and the change in the work of separation by 0.02 eV on average (2% of the mean size, and at most 0.03 eV). Harder searches on other potentials found a form over 0.05 eV lower, in the bulk or at the boundary, in 1 of 20 random cases, and on the faces in 1 of 20. The wider cells were of NiAl, RuAl and TiN, the searches were in those, ZrN and TaN, and neither had a silicide or an antisite. Too few measurements could be compared to pass or fail our segregation energies in conducting compounds. Against the only one, a loosely measured free energy in NiAl, r²SCAN bound the guest too strongly, by 438% of the measured size."}, {"for": ["Mn in place of Cu"], "about": "r²SCAN relaxations, from a learned potential's search, with the other methods as single points on those structures, scaled to their own lattices. They're at 0 K, with one guest in a small periodic cell. A guest is kept to its named sort of site, in the bulk too, though it may prefer another. In our tests on 6 cases in conducting compounds, twice the area moved the lowest segregation energy by 0.03 eV on average (3% of the mean size, and at most 0.05 eV), and the change in the work of separation by 0.02 eV on average (2% of the mean size, and at most 0.03 eV). Harder searches on other potentials found a form over 0.05 eV lower, in the bulk or at the boundary, in 1 of 20 random cases, and on the faces in 1 of 20. The wider cells were of NiAl, RuAl and TiN, the searches were in those, ZrN and TaN, and neither had a silicide or an antisite. Too few measurements could be compared to pass or fail our segregation energies in conducting compounds. Against the only one, a loosely measured free energy in NiAl, r²SCAN bound the guest too strongly, by 438% of the measured size."}], "members": [{"member": "Al in place of Cu", "r²SCAN": -0.26, "PBEsol": -0.29, "RPBE": -0.21}, {"member": "Si in place of Cu", "r²SCAN": -0.12, "PBEsol": -0.16, "RPBE": -0.1}, {"member": "P in place of Cu", "r²SCAN": -0.88, "PBEsol": -0.4, "RPBE": -0.63}, {"member": "S in place of Cu", "r²SCAN": -1.47, "PBEsol": -1.29, "RPBE": -1.18}, {"member": "Cl in place of Cu", "note": "Some forms at the boundary were set aside, since their host stayed below the clean cell's energy without the guest. So that cell isn't its own lowest form. A form that counts at the boundary moves three or more of the host's atoms by over 0.6 Å in this narrow cell, so its energy may depend on the coverage. ", "r²SCAN": -1.83, "PBEsol": -1.74, "RPBE": -1.66}, {"member": "Mn in place of Cu", "r²SCAN": -0.17, "PBEsol": -0.05, "RPBE": -0.11}], "agreement": {"margin": 0.05, "PBEsol against r²SCAN": {"on_each_member's_sign": {"agree": 5, "disagree": 0, "too_close_to_tell": 1}, "on_each_pair's_order": {"agree": 14, "disagree": 0, "too_close_to_tell": 1}, "mean_difference": 0.133, "mean_absolute_difference_as_percent_of_the_mean_size": 19.9, "mean_absolute_difference_in_changes_between_members_as_percent_of_their_mean_size": 24.9}, "RPBE against r²SCAN": {"on_each_member's_sign": {"agree": 6, "disagree": 0}, "on_each_pair's_order": {"agree": 14, "disagree": 0, "too_close_to_tell": 1}, "mean_difference": 0.14, "mean_absolute_difference_as_percent_of_the_mean_size": 17.8, "mean_absolute_difference_in_changes_between_members_as_percent_of_their_mean_size": 15.8}}}, {"quantity": "change in the ideal work of separation, in eV for each guest, when the boundary is parted into two free faces, with the guest in its lowest form on or just under either face", "methods_and_checks": [{"for": ["Al in place of Cu", "Si in place of Cu", "P in place of Cu", "S in place of Cu", "Cl in place of Cu"], "about": "r²SCAN relaxations, from a learned potential's search, with the other methods as single points on those structures, scaled to their own lattices. They're at 0 K, with one guest in a small periodic cell. A guest is kept to its named sort of site, in the bulk too, though it may prefer another. In our tests on 6 cases in conducting compounds, twice the area moved the lowest segregation energy by 0.03 eV on average (3% of the mean size, and at most 0.05 eV), and the change in the work of separation by 0.02 eV on average (2% of the mean size, and at most 0.03 eV). Harder searches on other potentials found a form over 0.05 eV lower, in the bulk or at the boundary, in 1 of 20 random cases, and on the faces in 1 of 20. The wider cells were of NiAl, RuAl and TiN, the searches were in those, ZrN and TaN, and neither had a silicide or an antisite. Too few measurements could be compared to pass or fail our changes to cohesion in conducting compounds. r²SCAN had the right sign for 0 of 2 guests that mechanical tests find to strengthen NiAl's boundaries, or for 2 of 2 with the guest left where the cut finds it. No other compound was checked."}, {"for": ["Mn in place of Cu"], "about": "r²SCAN relaxations, from a learned potential's search, with the other methods as single points on those structures, scaled to their own lattices. They're at 0 K, with one guest in a small periodic cell. A guest is kept to its named sort of site, in the bulk too, though it may prefer another. In our tests on 6 cases in conducting compounds, twice the area moved the lowest segregation energy by 0.03 eV on average (3% of the mean size, and at most 0.05 eV), and the change in the work of separation by 0.02 eV on average (2% of the mean size, and at most 0.03 eV). Harder searches on other potentials found a form over 0.05 eV lower, in the bulk or at the boundary, in 1 of 20 random cases, and on the faces in 1 of 20. The wider cells were of NiAl, RuAl and TiN, the searches were in those, ZrN and TaN, and neither had a silicide or an antisite. Too few measurements could be compared to pass or fail our changes to cohesion in conducting compounds. r²SCAN had the right sign for 0 of 2 guests that mechanical tests find to strengthen NiAl's boundaries, or for 2 of 2 with the guest left where the cut finds it. No other compound was checked."}], "members": [{"member": "Al in place of Cu", "r²SCAN": -0.75, "PBEsol": -0.65, "RPBE": -0.51}, {"member": "Si in place of Cu", "r²SCAN": -0.86, "PBEsol": -0.66, "RPBE": -0.62}, {"member": "P in place of Cu", "note": "A form that counts on the faces moves three or more of the host's atoms by over 0.6 Å in this narrow cell, so its energy may depend on the coverage. ", "r²SCAN": -0.53, "PBEsol": -0.85, "RPBE": -0.53}, {"member": "S in place of Cu", "r²SCAN": -0.76, "PBEsol": -0.85, "RPBE": -0.81}, {"member": "Cl in place of Cu", "note": "Some forms at the boundary were set aside, since their host stayed below the clean cell's energy without the guest. So that cell isn't its own lowest form. A form that counts at the boundary moves three or more of the host's atoms by over 0.6 Å in this narrow cell, so its energy may depend on the coverage. ", "r²SCAN": -2.19, "PBEsol": -2.09, "RPBE": -2.03}, {"member": "Mn in place of Cu", "r²SCAN": 0.08, "PBEsol": 0.08, "RPBE": 0.13}], "agreement": {"margin": 0.05, "PBEsol against r²SCAN": {"on_each_member's_sign": {"agree": 6, "disagree": 0}, "on_each_pair's_order": {"agree": 9, "disagree": 3, "too_close_to_tell": 3}, "mean_difference": -0.00167, "mean_absolute_difference_as_percent_of_the_mean_size": 15.7, "mean_absolute_difference_in_changes_between_members_as_percent_of_their_mean_size": 26.5}, "RPBE against r²SCAN": {"on_each_member's_sign": {"agree": 6, "disagree": 0}, "on_each_pair's_order": {"agree": 12, "disagree": 1, "too_close_to_tell": 2}, "mean_difference": 0.107, "mean_absolute_difference_as_percent_of_the_mean_size": 14.3, "mean_absolute_difference_in_changes_between_members_as_percent_of_their_mean_size": 18.5}}}]}